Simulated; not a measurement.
{"formula": "Ti3In2Al", "space_group": "P4/mmm", "property": "magnetic ground state among collinear orders", "method": {"name": "r²SCAN", "program": "dft", "known_error": "On metals with no moment on V to Ni or in an f shell in our tests, it told rightly whether a magnet has a net moment or is an antiferromagnet in 4 of 7, gave moments to 7 of 18 that have no magnetic order, and made weak magnets' moments several times too large. Its competing phases and elements may have used any of our builds. Put on one zero, their energies agreed within 0.13 meV per atom in nine of ten, but about one magnetic run in fifty ended in another state."}, "notes": ["The moments are spins alone, and a site's is that within a sphere whose radius is about 0.4 of its atom's shortest bond.", "A label such as Ti1 counts that element's sites, in the structure's order.", "r²SCAN can give a metal moments that are too large, or that the real one lacks, and can choose the wrong order."], "caution": "Some of these results are doubtful; see the notes after them.", "structure": {"cell": {"a": 2.932, "c": 12.635}, "sites": [["Ti", "1a", 0, 0, 0], ["Ti", "2g", 0, 0, 0.3502], ["In", "2h", 0.5, 0.5, 0.1747], ["Al", "1d", 0.5, 0.5, 0.5]], "relaxed_in": "r²SCAN", "starting_structure": "a calculated one from the Alexandria database"}, "values": {"magnetic_order": "antiferromagnetic", "kind_of_order_is_decided_in_this_method": false, "net_moment_μB_per_formula_unit": 0.0, "site_moments_μB": {"Ti1": [1.06, -1.06], "Ti2": [0.12, -0.12]}, "list_of_orders": [{"order": "the ground state's order", "energy_meV_per_magnetic_atom": -2.3}, {"order": "parallel spins", "energy_meV_per_magnetic_atom": 0}, {"order": "spins opposed in half of the Ti1–Ti1 pairs at 2.93 Å and all at 4.15 Å (0.9 μB on only 1/3 of the Ti)", "energy_meV_per_magnetic_atom": 5.2}, {"order": "spins opposed in all of the Ti1–Ti1 pairs at 2.93 Å, all of the Ti2–Ti2 pairs at 3.78 Å and none of the Ti1–Ti1 pairs at 4.15 Å (0.5 to 0.8 μB on Ti)", "energy_meV_per_magnetic_atom": 23}]}, "ground_state": {"method": "r²SCAN", "program": "dft", "energy_above_hull_meV_per_atom": 3}, "notes_on_the_results": {"notes": ["By their coarse meshes of k-points, the list's energies can be several meV off.", "The magnetic order is undecided, since the lowest states are too close to rank with confidence. One of them has a net moment of 1.2 μB per formula unit, and the values are for another. Spins are parallel out to 12.44 Å, and opposed in all of the Ti1–Ti1 pairs at 12.64 Å and in all at 12.97 Å. The spins form alternating (001) layers, 12.6 Å apart.", "This is the lowest state found from 11 collinear starts. The list's distances and energies, per magnetic atom, are from rougher runs with fewer k-points, on the structure relaxed from parallel spins. With the full k-points, and relaxed only where that promised a gain, this state lies 2.4 meV per magnetic atom below parallel spins. Relaxing this order promised next to no gain, so its structure is the one to which the parallel start relaxed. The list leaves out further states, from +9.2 up. The atoms that count as magnetic here are 1/3 of the Ti."]}}